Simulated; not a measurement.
{"formula": "WS2", "space_group": "P6_3/mmc", "property": "point defect", "of": {"defect": "Nb on W's site"}, "method": {"name": "r²SCAN+rVV10 supercell at one k-point, searched from several starting structures in PBEsol, corrected for its size, and set against HSE06's band edges, with the energies of the states that are stable or nearly so from a larger supercell of 114 atoms", "program": "VASP 6.6.1, with our DFT code for the band edges and the permittivity, and pydefect 0.10.1 for the correction", "known_error": "Twenty-four acceptors' levels were 0.26 eV from measured ones on average, and mostly too deep; formation energies were 0.5 eV off for Schottky and Frenkel pairs, nearly all in halides, and a like calculation of neutral oxygen vacancies was 0.8 eV off; those tests had no larger supercell, with which 21 acceptors' error fell from 0.22 to 0.16 eV."}, "notes": ["Charges from +1 to −1 were calculated, in a supercell of 54 atoms whose images lie 9.5 Å apart. There, at one mean-value k-point, away from Γ, VASP relaxed nine defect structures with PBEsol, and then, with r²SCAN+rVV10, the best at each charge that the defect held. A relaxation stops, often at its first step in the second functional, once it is predicted to gain under 4 meV more in the first or 8 meV in the second, and that gain is counted. One that runs out of steps may have up to 50 meV left. The size correction (after Kumagai and Oba) uses a static permittivity of 5.4 to 13.3 by axis.", "Where Nb has a partly filled d or f shell, its levels are less sure, since r²SCAN misplaces such a shell.", "Only the nearest neighbours are listed, so longer bonds may be left out.", "The remaining notes are on the crystal's structure and ground state.", "The gap in r²SCAN+rVV10 is typically 20 to 30% too narrow, by our tests."], "caution": "Some of these results are doubtful; see the notes after them.", "values": {"host_band_gap_eV": 1.58, "stable_charges": [0, -1], "transition_levels": [{"charges": "0/-1", "above_valence_band_eV": 0.09, "below_conduction_band_eV": 1.48, "kind": "shallow acceptor"}], "formation_energy_with_fermi_level_at_valence_band_top_eV": {"0": 0.23, "-1": 0.32}, "formation_energy_with_fermi_level_in_mid_gap_eV": -0.47, "growth_for_these_energies": {"favours_the_defect": "most", "chemical_potentials_from_elements_at_0_K_eV": {"Nb": -2.98, "W": -2.05}, "in_equilibrium_with": ["solid NbS₂ from the Materials Project"]}}, "structure": {"cell": {"a": 3.17, "c": 12.492}, "sites": [["W", "2c", "1/3", "2/3", 0.25], ["S", "4f", "1/3", "2/3", 0.6249]], "relaxed_in": "r²SCAN+rVV10", "starting_structure": "a measured one from the Crystallography Open Database"}, "ground_state": {"method": "r²SCAN+rVV10", "program": "our DFT code", "energy_above_hull_meV_per_atom": 0, "magnetic_order": "none"}, "notes_on_the_results": {"notes": ["Aligned by the mean electrostatic potential, HSE06's valence-band top lies 0.23 eV below r²SCAN+rVV10's, and its conduction-band bottom 0.20 eV above r²SCAN+rVV10's, whose gap is 1.15 eV with the supercell's settings. These values leave out spin–orbit coupling, which narrows the ground state's gap by 0.05 eV. Unless it is said below, a deep level stays put while those edges move, so its depth changes by that edge's shift.", "With r²SCAN+rVV10, VASP also relaxed the states that are stable or nearly so in a larger supercell, of 114 atoms whose images lie 13.8 Å apart, and corrected them likewise. That changed their energies by −0.06 eV at 0 and −0.05 eV at −1. The results include those changes, while the structures and any other state's energy are the first cell's. Counting from the valence-band top, the first cell alone gave (0/−1) shallow, about 0.094 eV from the valence-band top by a hydrogen-like model.", "The level (0/−1) is shallow: no deeper state of its hole was found by a search that began in PBEsol, and a hydrogen-like model with a calculated band mass of 0.67 free-electron masses binds it by roughly 0.094 eV.", "At a charge of −1, it has 6 S at 2.45 Å, where W had 6 S at 2.41 Å.", "With the Fermi level at the valence-band top, the formation energy is 0.65 eV at a charge of +1. By these runs that charge is never stable, and in a larger cell the defect may not keep it.", "With the Fermi level less than 1.26 eV below the conduction-band bottom its energy is below zero, so it would form until it had pushed the Fermi level back."]}, "run_times": {"this_property": ["Our DFT code, r²SCAN single point, 2 runs (6 atoms): 5 s (98 k-points) and 5 s (432 k-points) on 4 vCPUs (AMD EPYC).", "Our DFT code, r²SCAN single point with band energies, 4 runs (6 atoms): from 4 s (98 k-points, bands at 7 k-points) to 5 s (98 k-points, bands at 21 k-points) on 4 vCPUs (AMD EPYC), summing to 18 s.", "Our DFT code, HSE06 single point with band energies (6 atoms, 243 k-points, bands at 4 k-points): 33 s on 16 vCPUs (AMD EPYC).", "Our DFT code, r²SCAN DFPT Γ-point phonons, permittivity and Born charges with their ground state (6 atoms, 243 k-points, 243-point k-mesh for the density and further k-points of its own for the field's response): 18 s on 16 vCPUs (AMD EPYC).", "pydefect, finite-size charge corrections, 10 runs: 2 s each on 4 vCPUs (AMD EPYC), summing to 20 s.", "Its runs, timed or not, include those on the perfect crystal, and any on an element, but not those behind its hull of competing phases."]}}